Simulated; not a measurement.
{"formula": "Cs3Pu2Cl8", "space_group": "P-1", "property": "relaxed structure and formation energy", "method": {"name": "r²SCAN+rVV10", "program": "dft", "known_error": "On compounds of Pa to Cm in our tests, with or without rVV10, it missed over 50 measured formation enthalpies by 0.07 to 0.08 eV per atom and 147 volumes by 2.2% on average."}, "notes": ["A learned potential took the relaxation's first steps, and DFT finished it. No distortion of lower symmetry was looked for, except any that an order of spins or orbitals brings, so the crystal may be unstable against one.", "The values with spin–orbit coupling rest on a further run, with no atom moved and the spins started along c. All the others leave it out. With Pa to Cm we haven't tested the coupling's effect on the formation energy against measurement, and it can differ much between functionals and between programs.", "The hull is built from a list of measured and predicted phases of these elements, in the same method. Most of those were relaxed by a learned potential and then loosely by DFT, which in a few left the potential's cell as it was.", "In our tests the cohesive energies of Th to Cm missed by up to 1 eV per atom.", "The density takes Pu's mass number as 244.", "A label such as Cs1 counts that element's sites, in the structure's order.", "The formation energy is relative to bcc Cs, distorted δ-Pu (not its usual form, antiferromagnetic in r²SCAN+rVV10, unlike the real metal) and Cl₂ molecules.", "A partly filled 5f shell has several states in r²SCAN, and a calculation can end in one that is up to 0.1 eV per atom above the lowest, with another gap and another ranking of the magnetic orders. In our tests, r²SCAN put plutonium's dihalides, Pu₂Cl₅ and Pu₂Br₅ 50 to 150 meV per atom below mixtures of the metal and the trihalide. That is doubtful, since a study of the phase diagram of Pu and PuCl₃ found no lower chloride (Los Alamos report LADC-5728).", "The moments on plutonium are the spins alone, without the orbital moment, which opposes the spin and is usually as large or larger. The real moments on plutonium, and their order, may be quite different, or they may vanish. With five 5f electrons plutonium's real moment is about 1 μB at most, and with six it is zero, so a larger spin here doesn't mean a larger real moment.", "Plutonium has no stable isotope, so this crystal is radioactive.", "r²SCAN+rVV10 can choose the wrong magnetic order, or give one to a crystal that really has none."], "caution": "Some of these results are doubtful; see the notes after them.", "values": {"formation_energy_eV_per_atom": -2.395, "energy_above_hull_meV_per_atom": 34, "cohesive_energy_eV_per_atom": 3.95, "band_gap_eV": 0.21, "gap_is_direct": true, "least_direct_gap_eV": 0.21, "density_g_per_cm3": 4.27, "volume_Å3_per_atom": 35.03, "magnetic_order": "ferromagnetic", "kind_of_order_is_decided_in_this_method": false, "net_moment_μB_per_formula_unit": 11.0, "formation_energy_with_spin_orbit_eV_per_atom": -2.361, "band_gap_with_spin_orbit_eV": 0.2, "dimensions_of_bonding": 3, "is_polar": false, "nearest_neighbours_Å": {"Pu–Cl": 2.76, "Cs–Cl": 3.27}, "neighbours": {"Cs1": "6 Cl (2 at 3.27, 2 at 3.45 and 2 at 3.55 Å)", "Cs2": "9 Cl at 3.37 to 4.16 Å", "Pu": "6 Cl at 2.76 to 2.85 Å [PuCl₆ octahedron, angles 78 to 103°]", "Cl1": "2 Pu at 2.81 and 2.82 Å (100° apart) and 2 Cs at 3.45 and 4.16 Å", "Cl2 and Cl4": "1 Pu at 2.76 Å and 4 Cs at 3.27 to 4.03 Å", "Cl3": "2 Pu at 2.77 and 2.85 Å (98° apart) and 2 Cs at 3.37 and 3.57 Å"}, "lowest_mixture_of_other_formulas": [{"formula": "Pu2Cl5", "space_group": "C2/c", "share_of_atoms": 0.538, "formation_energy_eV_per_atom": -2.505, "structure_is_from": "OQMD"}, {"formula": "CsCl", "space_group": "Pm-3m", "share_of_atoms": 0.462, "formation_energy_eV_per_atom": -2.341, "structure_is_from": "the Materials Project"}], "energy_above_that_mixture_meV_per_atom": 34}, "structure": {"cell": {"a": 7.319, "b": 7.234, "c": 9.982, "alpha": 112.69, "beta": 90.79, "gamma": 108.92}, "sites": [["Cs", "1a", 0, 0, 0], ["Cs", "2i", 0.398, 0.7581, 0.1748], ["Pu", "2i", 0.2513, 0.4864, 0.6078], ["Cl", "2i", 0.0524, 0.7699, 0.6355], ["Cl", "2i", 0.0952, 0.3481, 0.8175], ["Cl", "2i", 0.4775, 0.2375, 0.4975], ["Cl", "2i", 0.5392, 0.7484, 0.8506]], "relaxed_in": "r²SCAN+rVV10", "before_relaxation": {"source": "a calculated one from the Alexandria database", "space_group": "P-1", "cell": {"a": 7.322, "b": 8.346, "c": 10.03, "alpha": 110.7, "beta": 91.03, "gamma": 113.01}, "sites": [["Cs", "1a", 0, 0, 0], ["Cs", "2i", 0.4456, 0.8536, 0.2225], ["Pu", "2i", 0.2422, 0.4795, 0.6127], ["Cl", "2i", 0.0423, 0.7164, 0.6498], ["Cl", "2i", 0.0694, 0.2629, 0.7666], ["Cl", "2i", 0.4781, 0.2829, 0.5085], ["Cl", "2i", 0.4956, 0.7535, 0.8678]]}}, "notes_on_the_results": {"notes": ["The crystal's relaxation moved far from the starting structure.", "Through its 6 Cl, Pu shares edges with 2 Pu. That count leaves out Cs.", "The magnetic order is undecided, since the lowest states are too close to rank with confidence.", "The band gap is direct, at the zone-boundary point k = (0.5, 0, 0). Both edges of the gap belong to the majority spin. The valence bands are as high at the zone-boundary point k = (0.5, −0.5, 0.5), to within 0.01 eV. r²SCAN puts the filled 5f levels of plutonium too high and the empty ones too low, so the real gap may be much wider than r²SCAN's, as it was by 1.5 to 2 eV in our tests of three dioxides. Here k is in the reciprocal axes of the conventional cell.", "Spin–orbit coupling changes the gap by at most a third, and on average narrows the direct gaps by under a third of the least one, so the bands are taken not to be inverted by it."]}, "run_times": {"relaxation_and_ground_state": ["The learned potential PET-OMat, first guess at the structure, which DFT may not use (13 atoms): 8 s on 4 vCPUs (AMD EPYC).", "r²SCAN+rVV10 single point, 30 runs (spin-polarised): from 49 s (26 atoms, 24 k-points, light settings) to 8.2 min (52 atoms, 12 k-points, light settings) on 16 vCPUs, summing to 74 min.", "r²SCAN+rVV10 relaxation, 5 runs (spin-polarised): from 4.0 min (13 atoms, 90 k-points, 2 steps) to 25 min (13 atoms, 48 k-points, 19 steps) on 16 vCPUs (Intel Xeon), summing to 50 min.", "r²SCAN+rVV10 single point with band energies, 3 runs (13 atoms, spin-polarised): from 3.9 min (32 k-points, bands at 18 k-points) to 12 min (96 k-points, bands at 190 k-points) on 16 vCPUs (Intel Xeon), summing to 24 min.", "r²SCAN+rVV10+SOC single point with band energies, 2 runs (13 atoms, 32 k-points): 6.5 min (bands at 18 k-points) and 13 min (with a search for the band edges over many further k-points) on 16 vCPUs.", "Together these used 45 vCPU-hours."]}}